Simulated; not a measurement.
{"formula": "YbGa4", "space_group": "C2/m", "property": "phonon-limited electrical resistivity", "method": {"name": "An attempt at harmonic phonons and their coupling to the electrons by linear response in PBEsol, with spin–orbit coupling", "program": "dft", "known_error": "In our tests on 16 heavy metals it gave 0.6 to 1.3 times the measured resistivities, and typically 0.85 times, but no crystal in those tests has f electrons among its bands."}, "notes": ["The second relaxation has no spin–orbit coupling.", "It's in PBEsol since we don't run r²SCAN's linear response with spin–orbit coupling.", "The remaining notes are on the crystal's structure and ground state.", "r²SCAN binds trivalent Yb too weakly, by about 0.6 eV for each Yb atom beyond its usual error, and divalent YbCl₂ by 0.4, in our tests against measurement. It also puts Yb's filled 4f levels too high, which narrows the gap of a compound of divalent Yb or closes it."], "structure": {"cell": {"a": 6.074, "b": 6.045, "c": 6.025, "beta": 119.03}, "sites": [["Yb", "2a", 0, 0, 0], ["Ga", "4h", 0, 0.2313, 0.5], ["Ga", "4i", 0.4056, 0, 0.7702]], "relaxed_in": "r²SCAN", "starting_structure": "a measured one from the Crystallography Open Database"}, "values": {"resistivity_300K_microohm_cm": null}, "ground_state": {"method": "r²SCAN", "program": "dft", "energy_above_hull_meV_per_atom": 0, "magnetic_order": "none"}, "notes_on_the_results": {"notes": ["No value is given. Its phonons are real at the calculated wavevectors but come out imaginary between them, as they do in a crystal that is nearly unstable, or on a mesh that is too coarse. One such is 0.7i meV, which may be a real instability or the interpolation's fault. There were 2 runs, in which the phonons' mesh, the k-points and the Fermi surface's mesh stood for supercells of the following widths. At 12, 36 and 96 Å, some phonons came out imaginary between the calculated wavevectors. At 14, 28 and 113 Å, the run lacked the memory. For the linear response, the crystal was first relaxed again in PBEsol, where its volume is 1.7% smaller. PBEsol treats the f electrons of Yb as ordinary band electrons, which is wrong where they are nearly localised.", "The remaining notes are on the crystal's structure and ground state.", "Spin–orbit coupling takes the ground state's density of states at the Fermi level from 0.24 to 0.37 per eV per atom."]}, "run_times": {"this_property": ["PBEsol single point (5 atoms, 96 k-points): 6 s on 4 vCPUs (Intel Xeon).", "PBEsol relaxation (5 atoms, 384 k-points, 7 steps): 24 s on 4 vCPUs (Intel Xeon).", "PBEsol relaxation (5 atoms, 896 k-points, 7 steps): 14 s on 16 vCPUs (AMD EPYC).", "PBEsol+SOC DFPT electron–phonon coupling with its ground state, Boltzmann resistivity and Eliashberg equations, completed despite an imaginary phonon (5 atoms, 486 k-points, 18-point q-mesh, 9,216-point fine k- and q-mesh): 47 min on 60 vCPUs (Intel Xeon).", "PBEsol+SOC DFPT electron–phonon coupling with its ground state, Boltzmann resistivity and Eliashberg equations, out of memory (5 atoms, 240 k-points, 30-point q-mesh): 21 min on 60 vCPUs (Intel Xeon).", "PBEsol+SOC DFPT electron–phonon coupling with its ground state, Boltzmann resistivity and Eliashberg equations, out of memory (5 atoms, 240 k-points, 30-point q-mesh): 77 min on 60 vCPUs (Intel Xeon).", "Together these used 144 vCPU-hours."]}}